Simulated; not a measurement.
{"formula": "MgCuAg2", "space_group": "Fm-3m", "property": "Bader charges", "method": {"name": "r²SCAN, with Bader's analysis of the density", "program": "our DFT code", "known_error": "In our tests on over 100 crystals, our DFT code's and VASP's mean charges of an element differed by 0.01 e in the median, and by about 0.3 e at most, in perchlorates, where our DFT code's match a calculation with all the electrons."}, "notes": ["A Bader charge is not an oxidation state: in a salt it's usually smaller, and in an alloy it also counts how the atoms share the space.", "Our own script averages the atoms' charges, and gives any maximum of the density on a bond between two like atoms of a non-metal or metalloid to those atoms.", "Electrons between the atoms, as in an electride, count as an atom's unless the density has a maximum there."], "structure": {"cell": {"a": 6.336}, "sites": [["Mg", "4a", 0, 0, 0], ["Cu", "4b", 0.5, 0.5, 0.5], ["Ag", "8c", 0.25, 0.25, 0.25]], "relaxed_in": "r²SCAN", "starting_structure": "a calculated one from the Alexandria database"}, "values": {"mean_charges_e": {"Mg": 1.59, "Cu": -0.11, "Ag": -0.74}, "mean_basin_volumes_Å3": {"Mg": 5.7, "Cu": 14.7, "Ag": 21.6}}, "ground_state": {"method": "r²SCAN", "program": "our DFT code", "energy_above_hull_meV_per_atom": 79, "magnetic_order": "none"}, "run_times": {"this_property": ["Our DFT code, r²SCAN single point with Bader charges (4 atoms, 15×15×15 k-mesh): 15 s on 4 vCPUs (Intel Xeon)."]}}